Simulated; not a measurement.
{"formula": "La8NSe4S3", "space_group": "R-3m", "property": "optical response and colour of a metal", "method": {"name": "r²SCAN+rVV10", "program": "dft", "known_error": "In our tests on 21 metals, its reflectance near 633 nm missed the measured one by 4 percentage points in the median, but by 19 to 28 in copper, TiN and AuAl₂, and in an earlier test by 38 in VN."}, "notes": ["The spectrum is that of independent particles, without local fields or spin–orbit coupling. The free electrons' damping isn't calculated, but taken as 0.1 eV. The transitions between bands are smeared by 0.1 eV, and their lifetimes, which would smooth peaks and dips, are left out.", "A reflectance is a flat surface's at normal incidence, and the colour is that of its mirror reflection in daylight. They and ε are means over polarisations. The film is free-standing and has that mean ε, and the sunlight is AM1.5G. The sphere is far smaller than the wavelength, and a value for a range is a mean over photon energy. The dip is the lowest clear local minimum from 390 to 750 nm, and its place is only rough.", "r²SCAN+rVV10 misplaces the f levels of La, so the transitions from or to them are unreliable.", "The lowest plasmon is taken as the first energy at which ε₁ rises through zero with an ε₂ under 2, or under 5 if that zero is sharp. The strongest peak of energy loss can lie far higher."], "structure": {"cell": {"a": 8.313, "c": 20.709}, "sites": [["La", "6c", 0, 0, 0.2553], ["La", "18h", 0.1546, 0.8454, 0.0729], ["N", "3a", 0, 0, 0], ["Se", "3b", 0, 0, 0.5], ["Se", "9d", 0.5, 0, 0.5], ["S", "9e", 0.5, 0, 0]], "relaxed_in": "r²SCAN+rVV10", "starting_structure": "a calculated one from the Alexandria database"}, "values": {"unscreened_plasma_energy_of_free_electrons_eV": 2.47, "least_unscreened_plasma_energy_over_polarisations_eV": 2.29, "polarisation_of_plasmon_and_onset": "across c", "lowest_plasmon_eV": 2.16, "interband_onset_eV": null, "width_of_clear_window_above_plasmon_eV": 0.0, "reflectance_percent": {"450 nm": 15, "550 nm": 11, "633 nm": 46, "650 nm": 52}, "permittivity_at_633_nm": {"ε1": -1.9, "ε2": 2.3}, "dip_in_reflectance": {"wavelength_nm": 530, "reflectance_percent": 10}, "interband_ε2": {"0.5 eV": 71, "0.75 eV": 46, "1 eV": 24, "1.25 eV": 10, "1.5 eV": 5.1, "2 eV": 2.1, "3 eV": 2.8, "5 eV": 5.9}, "plasmonic_quality_−ε1/ε2_at_633_nm": 0.81, "colour_CIELAB": {"L*": 50, "a*": 36, "b*": 9, "C*": 37}, "sunlight_absorbed_by_an_opaque_piece_percent": 48, "daylight_through_a_10_nm_film_percent": 81, "width_of_hyperbolic_range_eV": 0.0, "absorption_of_a_small_sphere_in_water_um2_per_um3": {"400 to 700 nm": 27, "700 to 1350 nm": 14}, "mean_interband_ε2_from_800_to_2500_nm": 28}, "ground_state": {"method": "r²SCAN+rVV10", "program": "dft", "energy_above_hull_meV_per_atom": 22, "magnetic_order": "none"}, "notes_on_the_results": {"notes": ["The free electrons' plasma energy is 2.47 eV (2.6 across c and 2.3 along c). The plasmon is given for light polarised across c, where the crystal conducts best. With the transitions between bands, the lowest plasmon lies at 2.16 eV, where that polarisation's ε₁ rises through zero and ε₂, with the free electrons' part, is 1.7. By axis, the lowest plasmons are: 2.16 eV across c and 2.14 eV (a zero at 0.36 eV is too damped) along c.", "Up to 8 eV, the mean ε₂ of the transitions between bands has a local peak of 9.2 at 5.5 eV. For light polarised across c, the ε₂ of the transitions between bands is already over 1 at 0.3 eV, the lowest energy that is looked at, so no onset is given. It is over 1 at the plasmon, so no clear window, in which it would stay under 1, opens there.", "At 633 nm, depending on the polarisation, it reflects 48% across c and 42% along c, a contrast of 5 points by the unrounded values.", "Between 0.5 and 5 eV, a small sphere of it in water absorbs with its most prominent peak at 1.85 eV, where its cross-section for each volume is 77 μm² per μm³ and ε is −3.2 + 2.3i. The sphere's plasmon needs ε₁ near −3.5 and a small ε₂.", "From 0.36 eV to 0.71 eV, ε₁ is negative for one polarisation and positive for another, and that is the widest of several such stretches. But to count as hyperbolic it has to be larger in size than ε₂ in both, and no such range is 0.05 eV wide. Within that stretch it comes nearest at 0.56 eV, where ε is −39 + 73i across c and 16 + 47i along c."]}, "run_times": {"this_property": ["r²SCAN+rVV10 single point with independent-particle optics (16 atoms, 196 k-points, 298 bands, k·p interpolation between the k-points): 79 s on 16 vCPUs (AMD EPYC)."]}}